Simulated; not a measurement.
{"material": "amorphous Si₉₀H₁₀ at 2.267 g/cm³", "family": "covalent amorphous films", "design": {"base": "Si", "second": "H", "second_percent": 10, "third": null, "third_percent": 0, "fourth": null, "fourth_percent": 0, "packing": 99}, "nominal_atomic_percent": {"H": 10.0, "Si": 90.0}, "method": "One cell of this glass, which learned potentials quenched from the melt and DFT then relaxed. One cell's values scatter about the glass's. Springs hindered gas molecules from forming while it was hot, and where there is Si they also hinder any O from bonding to C or H. The density is an input. So fast a quench leaves far more dangling bonds than a real film has, and the composition may really crystallise or unmix. VASP then calculated the cells in r²SCAN+rVV10 at one k-point, without spin. A cell counts as relaxed if no force is over 0.15 eV/Å. A learned potential proposes how the ions follow a strain or a field, and directions in which it slides are pinned. That can leave one cell's modulus a fifth too high. The moduli are Voigt's averages, an upper bound. Neighbours are counted within 0.4 Å of the sum of their covalent radii but not across four-membered rings, and their means are over the atoms other than hydrogen. The mean bond length averages each kind of bond's median, and leaves out bonds to hydrogen. The formation energy is from the elements' crystals and molecules, whose runs had their own cutoff and k-meshes, with no correction. The electrons' responses are plain r²SCAN's. The spectrum is of independent electrons on a finer mesh, with the empty bands raised by HSE06's shift. The index is at 633 nm, from ε∞ in a finite field, with that spectrum's dispersion. A defect's absorption can pull a cell's index below √ε∞.", "check_against_measurements": {"summary": "Against measurements on deposited films, at their measured densities, this method's mean error, and its root-mean-square error in a change, were: Young's modulus 15% high and 31% (9 cases, and 4 with no value); index 31% high and 76% (10 cases, and 7 with no value); dielectric constant κ 4% low and 23% (13 cases, and 1 with no value). Over amorphous materials of all sorts, they were 1% high and 2% for 50 bond lengths, and 1% high and 13% for 53 coordination numbers. The index did no better than predicting no change. No formation energy or thermal conductivity was compared.", "properties": {"Young's modulus": {"bar": "missed, with an error in a change of 31%, against a bar of 22% and 143% for predicting no change", "least_change_taken_as_resolved": "37%"}, "dielectric constant κ": {"bar": "missed, with an error in a change of 23%, against a bar of 15% and 40% for predicting no change", "least_change_taken_as_resolved": "27%"}, "mean bond length": {"bar": "missed, with an error in a change of 2.7% among films, against a bar of 2% and 22% for predicting no change", "least_change_taken_as_resolved": "4%"}, "mean coordination number": {"bar": "missed, with an error in a change of 13% (15% among films), against a bar of 10% and 69% for predicting no change", "least_change_taken_as_resolved": "17%"}}, "failed": {"refractive index": "an error in a change of 76%, against a bar of 3.5% and 18% for predicting no change"}}, "atoms_in_the_cell": {"H": 10, "Si": 95}, "density_g_per_cm3": 2.267, "youngs_modulus_gpa": 104.764, "mean_coordination": 4.0, "mean_bond_length_angstrom": 2.349, "formation_energy_ev_per_atom": 0.269, "pressure_gpa": 1.648, "bulk_modulus_gpa": 80.943, "shear_modulus_gpa": 40.787, "failures": [], "structure_from_the_learned_potential": {"cubic_cell_side_angstrom": 12.518, "positions_angstrom": {"H": [[3.412, 8.017, 5.871], [8.82, 9.589, 4.941], [2.493, 8.955, 3.691], [6.704, 9.019, 3.906], [1.399, 10.556, 6.761], [5.635, 10.513, 2.659], [9.333, 8.011, 2.291], [5.422, 7.663, 5.007], [4.513, 5.745, 4.443], [7.0, 11.026, 4.753]], "Si": [[6.428, 0.945, 6.367], [11.623, 6.649, 3.436], [8.667, 7.935, 11.9], [0.025, 0.508, 6.178], [9.779, 12.296, 4.228], [0.467, 5.395, 9.051], [3.178, 0.101, 4.015], [6.815, 5.287, 6.491], [2.198, 10.206, 11.485], [1.008, 6.163, 6.84], [9.995, 3.105, 1.901], [10.49, 1.787, 0.017], [0.05, 3.07, 8.874], [12.026, 8.852, 2.327], [10.405, 6.366, 12.15], [0.093, 0.269, 10.313], [8.368, 9.306, 8.72], [2.901, 1.857, 2.467], [10.121, 7.241, 6.585], [5.301, 9.978, 9.476], [4.357, 11.515, 2.239], [1.943, 8.807, 2.305], [10.975, 11.158, 10.015], [10.425, 2.411, 8.241], [11.814, 0.284, 3.062], [12.385, 7.339, 0.47], [6.329, 9.413, 7.467], [8.555, 8.149, 5.206], [11.517, 12.299, 0.849], [8.262, 1.64, 11.908], [7.325, 3.855, 11.951], [9.447, 4.421, 8.896], [2.09, 6.448, 10.481], [10.851, 5.973, 9.865], [9.244, 6.937, 3.348], [1.846, 6.595, 1.599], [9.013, 4.859, 0.757], [3.507, 3.418, 6.173], [9.164, 5.099, 6.65], [11.944, 2.573, 2.975], [6.456, 7.575, 6.068], [1.725, 2.887, 12.045], [3.534, 3.328, 10.522], [7.014, 11.249, 6.226], [1.42, 4.339, 5.437], [9.763, 0.19, 8.735], [1.63, 9.628, 7.91], [7.525, 5.863, 2.211], [6.919, 7.832, 1.036], [9.117, 11.074, 7.244], [0.99, 11.977, 12.256], [4.857, 2.745, 1.61], [9.38, 10.134, 11.574], [10.955, 11.232, 5.894], [10.008, 3.012, 6.034], [5.228, 4.528, 4.934], [6.984, 9.604, 2.582], [4.884, 4.127, 12.263], [4.468, 12.39, 11.61], [4.505, 1.356, 9.81], [8.69, 11.188, 2.471], [12.189, 2.719, 5.276], [10.339, 7.967, 8.745], [12.14, 7.523, 5.533], [3.488, 9.784, 0.835], [7.852, 0.521, 9.937], [0.994, 5.202, 3.218], [0.816, 8.356, 11.069], [3.218, 0.326, 8.2], [6.341, 3.929, 2.97], [6.46, 1.765, 8.556], [7.37, 10.795, 10.366], [8.442, 1.552, 5.07], [5.547, 0.567, 1.012], [12.29, 9.754, 4.652], [3.112, 10.76, 9.337], [2.676, 0.865, 0.314], [4.804, 7.96, 0.036], [3.773, 6.698, 8.893], [2.69, 7.71, 7.137], [4.067, 1.058, 6.053], [7.515, 7.294, 10.002], [3.449, 6.054, 12.495], [6.16, 4.092, 8.382], [7.767, 0.569, 1.424], [0.993, 11.824, 4.407], [3.881, 4.392, 8.429], [7.519, 4.97, 9.954], [8.049, 2.336, 2.95], [12.195, 9.305, 9.206], [1.246, 3.352, 1.826], [10.382, 10.343, 1.163], [1.017, 0.989, 8.26], [5.295, 7.839, 10.264], [12.19, 2.432, 11.069]]}}, "structure_relaxed_by_dft": {"cubic_cell_side_angstrom": 12.518, "positions_angstrom": {"H": [[3.425, 8.029, 5.875], [8.763, 9.603, 4.937], [2.549, 9.008, 3.643], [6.526, 9.098, 3.881], [1.347, 10.549, 6.744], [5.636, 10.538, 2.32], [9.33, 8.013, 2.269], [5.402, 7.65, 4.994], [4.503, 5.74, 4.419], [6.922, 11.069, 4.716]], "Si": [[6.441, 0.95, 6.398], [11.611, 6.665, 3.439], [8.666, 7.902, 11.903], [0.045, 0.517, 6.197], [9.782, 12.278, 4.249], [0.464, 5.387, 9.062], [3.182, 0.142, 4.054], [6.82, 5.299, 6.509], [2.151, 10.137, 11.44], [1.006, 6.164, 6.846], [10.004, 3.099, 1.926], [10.487, 1.76, 0.032], [0.05, 3.069, 8.902], [12.039, 8.892, 2.337], [10.419, 6.352, 12.171], [0.094, 0.252, 10.35], [8.384, 9.311, 8.698], [2.929, 1.904, 2.517], [10.125, 7.24, 6.557], [5.307, 9.973, 9.476], [4.142, 11.747, 2.051], [1.985, 8.859, 2.255], [10.963, 11.151, 10.033], [10.422, 2.399, 8.271], [11.796, 0.262, 3.054], [12.387, 7.356, 0.484], [6.345, 9.419, 7.462], [8.528, 8.153, 5.206], [11.512, 12.251, 0.846], [8.267, 1.602, 11.92], [7.335, 3.822, 11.978], [9.434, 4.414, 8.891], [2.094, 6.449, 10.472], [10.84, 5.967, 9.877], [9.241, 6.952, 3.348], [1.869, 6.63, 1.614], [9.029, 4.842, 0.769], [3.504, 3.424, 6.194], [9.168, 5.094, 6.636], [11.946, 2.539, 2.985], [6.423, 7.577, 6.074], [1.749, 2.793, 12.093], [3.547, 3.298, 10.538], [7.007, 11.255, 6.194], [1.428, 4.344, 5.435], [9.785, 0.168, 8.719], [1.618, 9.637, 7.905], [7.54, 5.844, 2.238], [6.95, 7.819, 1.053], [9.095, 11.074, 7.222], [0.995, 11.924, 12.275], [4.868, 2.783, 1.612], [9.357, 10.101, 11.579], [10.962, 11.249, 5.928], [10.017, 3.003, 6.055], [5.231, 4.539, 4.951], [6.887, 9.647, 2.555], [4.892, 4.147, 12.267], [4.564, 12.338, 11.611], [4.534, 1.329, 9.833], [8.683, 11.149, 2.511], [12.191, 2.724, 5.278], [10.337, 7.951, 8.725], [12.162, 7.527, 5.531], [3.516, 9.824, 0.731], [7.87, 0.518, 9.927], [0.996, 5.22, 3.223], [0.77, 8.319, 11.044], [3.224, 0.332, 8.221], [6.359, 3.921, 3.0], [6.468, 1.782, 8.577], [7.397, 10.784, 10.338], [8.454, 1.538, 5.101], [5.608, 0.655, 0.958], [12.351, 9.787, 4.689], [3.113, 10.75, 9.338], [2.734, 0.758, 0.354], [4.841, 7.969, 0.028], [3.789, 6.709, 8.885], [2.692, 7.723, 7.136], [4.079, 1.064, 6.084], [7.514, 7.23, 10.011], [3.459, 6.069, 12.494], [6.141, 4.107, 8.396], [7.798, 0.551, 1.464], [1.006, 11.865, 4.412], [3.853, 4.392, 8.443], [7.512, 4.927, 9.983], [8.069, 2.325, 2.981], [12.175, 9.305, 9.191], [1.253, 3.341, 1.862], [10.364, 10.301, 1.182], [1.02, 0.997, 8.293], [5.315, 7.834, 10.256], [12.194, 2.418, 11.104]]}}, "run_times": ["melt and quenches on learned NEPs in LAMMPS, and an anneal on PET-MAD-S 1.6, 6 runs (105 to 111 atoms): 4,664 to 6,010 s each on 4 vCPUs (AMD EPYC).", "r²SCAN+rVV10 relaxation in VASP, 6 runs (105 to 111 atoms): 240 to 529 s each on 16 vCPUs (AMD EPYC).", "r²SCAN response to a field in VASP, 3 runs (105 to 106 atoms): 598 to 1,487 s each on 16 vCPUs (AMD EPYC, Intel Xeon).", "r²SCAN+rVV10 force constants in VASP, 3 runs (105 to 106 atoms): 420 to 460 s each on 16 vCPUs (AMD EPYC).", "r²SCAN+rVV10 elastic constants in VASP, 6 runs (105 to 111 atoms): 507 to 796 s each on 16 vCPUs (AMD EPYC).", "HSE06 levels in VASP, 4 runs (105 to 111 atoms): 67 to 106 s each on 16 vCPUs (AMD EPYC).", "r²SCAN optical spectrum in VASP, 4 runs (105 to 111 atoms): 235 to 373 s each on 16 vCPUs (AMD EPYC).", "r²SCAN response to a field in VASP, with no result: 66 s on 16 vCPUs (AMD EPYC)."]}